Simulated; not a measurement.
{"formula": "RaTiSi3O9", "space_group": "P-6c2", "property": "relaxed structure and formation energy", "method": {"name": "r²SCAN", "program": "dft", "known_error": "On oxides and halides in our tests, it missed measured formation enthalpies by 0.07 eV per atom and volumes by 1% on average."}, "notes": ["A learned potential took the relaxation's first steps, and DFT finished it. No distortion of lower symmetry was looked for, except any that an order of spins or orbitals brings, so the crystal may be unstable against one.", "The values with spin–orbit coupling rest on a further run, with no atom moved. All the others leave it out.", "The hull is built from a list of measured and predicted phases of these elements, in the same method. Most of those were relaxed by a learned potential and then loosely by DFT, which in a few left the potential's cell as it was.", "In our tests the cohesive energies of 22 transition metals missed by 0.4 eV per atom on average, and a compound carries its elements' errors in proportion.", "A label such as O1 counts that element's sites, in the structure's order.", "The formation energy is relative to bcc Ra, ω-Ti (lower in r²SCAN than its usual form), diamond Si and O₂ molecules.", "Our list of phases has no other structure of this formula, so none was compared.", "Nearly all the compounds of Ra from which the hull is built are copies of like elements' compounds, so a missing competing phase is likelier than usual.", "Radium has no stable isotope, so this crystal is radioactive.", "In a wide-gap oxide of Ti, V, Nb, Ta, Mo or W, the gap in r²SCAN is typically 0 to 15% below the measured edge of absorption, by our tests."], "values": {"formation_energy_eV_per_atom": -3.187, "energy_above_hull_meV_per_atom": 0, "cohesive_energy_eV_per_atom": 6.45, "band_gap_eV": 3.67, "gap_is_direct": true, "least_direct_gap_eV": 3.67, "density_g_per_cm3": 4.35, "volume_Å3_per_atom": 13.68, "magnetic_order": "none", "formation_energy_with_spin_orbit_eV_per_atom": -3.187, "band_gap_with_spin_orbit_eV": 3.67, "least_direct_gap_with_spin_orbit_eV": 3.67, "dimensions_of_bonding": 3, "is_polar": false, "nearest_neighbours_Å": {"Si–O": 1.61, "Ti–O": 1.95, "Ra–O": 2.83}, "neighbours": {"Ra": "12 O (6 at 2.83 and 6 at 3.46 Å)", "Ti": "6 O at 1.95 Å [TiO₆ octahedron]", "Si": "4 O (2 at 1.61, 1 at 1.64 and 1 at 1.65 Å) [SiO₄ tetrahedron, angles 106 to 113°]", "O1": "2 Si at 1.64 and 1.65 Å (133° apart) and 2 Ra at 3.46 Å", "O2": "1 Si at 1.61 Å, 1 Ti at 1.95 Å (Si–O–Ti 138°) and 1 Ra at 2.83 Å"}, "shortest_distances_of_other_pairs_Å": {"Si–Si": 3.02, "Ti–Si": 3.33, "Ra–Si": 3.8, "Ra–Ti": 3.88}, "lowest_mixture_of_other_formulas": [{"formula": "RaTiSi2O7", "space_group": "P-1", "share_of_atoms": 0.786, "formation_energy_eV_per_atom": -3.202, "structure_is_by_analogy": true}, {"formula": "SiO2", "space_group": "P3_221", "share_of_atoms": 0.214, "formation_energy_eV_per_atom": -3.021, "structure_is_from": "the Materials Project"}], "energy_above_that_mixture_meV_per_atom": -24}, "structure": {"cell": {"a": 6.719, "c": 9.798}, "sites": [["Ra", "2a", 0, 0, 0], ["Ti", "2c", "1/3", "2/3", 0], ["Si", "6k", 0.4526, 0.045, 0.25], ["O", "6k", 0.4136, 0.2691, 0.25], ["O", "12l", 0.0964, 0.427, 0.1135]], "relaxed_in": "r²SCAN", "before_relaxation": {"source": "a guess, made by putting other elements into another crystal's structure, with its cell estimated from like compounds, by learned potentials and a fit to DFT's volumes", "space_group": "P-6c2", "cell": {"a": 6.726, "c": 9.853}, "sites": [["Ra", "2a", 0, 0, 0], ["Ti", "2c", "1/3", "2/3", 0], ["Si", "6k", 0.4522, 0.0443, 0.25], ["O", "6k", 0.4143, 0.2695, 0.25], ["O", "12l", 0.0968, 0.4277, 0.1138]]}}, "notes_on_the_results": {"notes": ["Through its 12 O, Ra shares faces with 2 Ra, edges with 3 Ti and 6 Si, and corners with 6 Si. Through its 6 O, Ti shares edges with 3 Ra, and corners with 6 Si. Through its 4 O, Si shares edges with 2 Ra, and corners with 2 Ra, 2 Ti and 2 Si (Si–O–Si 133°).", "The relaxed crystal is itself among the listed phases, one built by analogy with a form of BaTiSi₃O₉.", "No moments survive from a start with parallel spins.", "The band gap is direct, at M. The valence bands are as high at K, to within 0.01 eV. The conduction bands are as low at Γ, to within 0.01 eV."]}, "run_times": {"relaxation_and_ground_state": ["The learned potential PET-MAD, first guess at the structure, which DFT may not use (28 atoms): 11 s on 4 vCPUs (Intel Xeon).", "r²SCAN single point, 3 runs (28 atoms): from 16 s (18 k-points) to 1.9 min (48 k-points, spin-polarised) on 4 vCPUs (Intel Xeon), summing to 3.2 min.", "r²SCAN relaxation (28 atoms, 48 k-points, 5 steps): 15 s on 16 vCPUs (AMD EPYC).", "r²SCAN single point with band energies (28 atoms, 48 k-points, bands at 34 k-points): 28 s on 16 vCPUs (Intel Xeon).", "r²SCAN single point with band energies (28 atoms, 48 k-points, bands at 12 k-points): 50 s on 4 vCPUs (Intel Xeon).", "r²SCAN+SOC single point with band energies (28 atoms, 18 k-points, bands at 8 k-points): 1.9 min on 16 vCPUs (Intel Xeon).", "Together these used 59 vCPU-minutes."]}}